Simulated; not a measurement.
{"formula": "KCoIrSe3", "space_group": "P2_1/m", "property": "magnetic ground state among collinear orders", "method": {"name": "r²SCAN", "program": "dft", "known_error": "On insulators without a U in our tests, it told rightly whether a magnet has a net moment or is an antiferromagnet in 124 of 135, missed measured ordered moments by 0.4 μB on average, and gave an order to 9 of 22 that really have none. Its competing phases and elements may have used any of our builds. Put on one zero, their energies agreed within 0.13 meV per atom in nine of ten, but about one magnetic run in fifty ended in another state."}, "notes": ["The moments are spins alone, and a site's is that within a sphere whose radius is about 0.4 of its atom's shortest bond.", "A label such as Se1 counts that element's sites, in the structure's order.", "The values with spin–orbit coupling rest on a further run, with no atom moved and the spins started along c. All the others leave it out.", "r²SCAN's large moments can open a gap in a chalcogenide or pnictide of Fe, Co or Ni that is really a metal, as FeSe is, though a real gap may also be over twice as wide."], "caution": "Some of these results are doubtful; see the notes after them.", "structure": {"cell": {"a": 8.296, "b": 3.796, "c": 9.549, "beta": 113.92}, "sites": [["K", "2e", 0.2381, 0.25, 0.2626], ["Co", "2e", 0.0843, 0.25, 0.6037], ["Ir", "2e", 0.6769, 0.25, 0.1557], ["Se", "2e", 0.124, 0.25, 0.8623], ["Se", "2e", 0.5306, 0.25, 0.8713], ["Se", "2e", 0.7664, 0.25, 0.4476]], "relaxed_in": "r²SCAN", "starting_structure": "a calculated one from the Alexandria database"}, "values": {"magnetic_order": "antiferromagnetic", "kind_of_order_is_decided_in_this_method": true, "net_moment_μB_per_formula_unit": 0.0, "site_moments_μB": {"Co": [2.15, -2.15], "Se1": [0.08, -0.08], "Se3": [0.04, -0.04]}, "with_spin_orbit": {"sizes_of_spin_moments_μB": {"Co": 2.14}}, "without_it_on_the_same_k_points": {"sizes_of_spin_moments_μB": {"Co": 2.15}}, "list_of_orders": [{"order": "the ground state's order (spins opposed in half of the Co–Co pairs at 2.61 Å, half at 8.17 Å and half at 8.25 Å)", "energy_meV_per_magnetic_atom": -40}, {"order": "spins opposed in all of the Co–Co pairs at 2.61 Å, all at 8.17 Å and all at 8.25 Å", "energy_meV_per_magnetic_atom": -3.0}, {"order": "spins opposed in all of the Co–Co pairs at 2.61 Å, none at 8.17 Å and all at 8.25 Å", "energy_meV_per_magnetic_atom": -2.8}, {"order": "spins opposed in all of the Co–Co pairs at 2.61 Å, all at 8.17 Å and none at 8.25 Å", "energy_meV_per_magnetic_atom": -2.3}, {"order": "parallel spins", "energy_meV_per_magnetic_atom": 0}]}, "ground_state": {"method": "r²SCAN", "program": "dft", "energy_above_hull_meV_per_atom": 27}, "notes_on_the_results": {"notes": ["By their coarse meshes of k-points, the list's energies can be several meV off.", "Spins are opposed in half of the Co–Co pairs at 2.69 Å and in all at 3.80 Å. The spins form alternating (012) layers, 2.9 Å apart.", "This is the lowest state found from ten collinear starts. The list's distances and energies, per Co, are from rougher runs with fewer k-points, on the structure relaxed from parallel spins. With the two compared states relaxed and with the full k-points, this state lies 66 meV per Co below parallel spins. The list leaves out further states, from −2.2 up. In the list, the state at 0 is a metal.", "In its magnetic order, a distortion strains the crystal by up to 0.6% and shifts atoms by up to 0.08 Å, which is averaged out in the structure that is given."]}}